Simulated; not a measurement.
{"formula": "MgZn2O3", "space_group": "Imm2", "property": "point defect", "of": {"defect": "Al on Mg's site"}, "method": {"name": "r²SCAN supercell at one k-point, searched from several starting structures in PBEsol, corrected for its size, and set against HSE06's band edges", "program": "VASP 6.6.1, with our DFT code for the band edges and the permittivity, and pydefect 0.10.1 for the correction"}, "notes": ["Charges from +1 to −1 were calculated, in a supercell of 54 atoms whose images lie 9.6 Å apart. There, at one mean-value k-point, away from Γ, VASP relaxed ten defect structures with PBEsol, and then, with r²SCAN, the best at each charge that the defect held. A relaxation stops, often at its first step in the second functional, once it is predicted to gain under 4 meV more in the first or 8 meV in the second, and that gain is counted. One that runs out of steps may have up to 50 meV left. The size correction (after Kumagai and Oba) uses a static permittivity of 7.5 to 7.8 by axis.", "The remaining notes are on the crystal's structure and ground state.", "The gap of an oxide of Zn, Cd, In or tetravalent Sn in r²SCAN is often half the real one."], "caution": "Some of these results are doubtful; see the notes after them.", "values": {"host_band_gap_eV": 3.21, "stable_charges": [1, 0], "transition_levels": [{"charges": "+1/0", "above_valence_band_eV": 3.14, "below_conduction_band_eV": 0.06, "kind": "shallow donor"}], "formation_energy_with_fermi_level_at_valence_band_top_eV": {"+1": -2.68, "0": 0.46}, "formation_energy_with_fermi_level_in_mid_gap_eV": -1.08, "growth_for_these_energies": {"favours_the_defect": "most", "chemical_potentials_from_elements_at_0_K_eV": {"Al": -3.59, "Mg": -2.67}, "in_equilibrium_with": ["the phases into which the crystal would decompose, in its place", "elemental Zn", "solid MgO from the Materials Project", "solid ZnO from the Materials Project", "solid ZnAl₂O₄ from the Materials Project"]}}, "structure": {"cell": {"a": 3.231, "b": 9.662, "c": 4.536}, "sites": [["Mg", "2a", 0, 0, 0], ["Zn", "4d", 0, 0.3333, 0.9961], ["O", "2b", 0, 0.5, 0.7443], ["O", "4d", 0, 0.1656, 0.7481]], "relaxed_in": "r²SCAN", "starting_structure": "a calculated one from the Alexandria database"}, "ground_state": {"method": "r²SCAN", "program": "our DFT code", "energy_above_hull_meV_per_atom": 47, "magnetic_order": "none"}, "notes_on_the_results": {"notes": ["Aligned by the mean electrostatic potential, HSE06's valence-band top lies 0.91 eV below r²SCAN's, and its conduction-band bottom 0.31 eV above r²SCAN's, whose gap is 1.98 eV with the supercell's settings. Unless it is said below, a deep level stays put while those edges move, so its depth changes by that edge's shift.", "The level (+1/0) is shallow: no deeper state of its electron was found by a search that began in PBEsol, and a hydrogen-like model with a calculated band mass of 0.27 free-electron masses binds it by roughly 0.064 eV.", "At a charge of +1, it has 4 O at 1.80 Å, where Mg had 4 O at 1.96 Å.", "These energies put the crystal 47 meV per atom above its competing phases of other formulas, so it is taken as level with them, which narrows the chemical potentials' range or fixes them.", "At a charge of −1 the extra electrons spread widely from each of the search's usual starting structures that settled in PBEsol, whose conduction band lies too low. So four distorted starting structures were relaxed again at a k-point where that band lies 1.01 eV higher. None gave a settled structure with those electrons localised in the gap. A DX centre isn't ruled out.", "O₂ is taken as no richer than at 1000 K and 1 bar, and all else is at 0 K. With the Fermi level less than 2.68 eV above the valence-band top its energy is below zero, so it would form until it had pushed the Fermi level back.", "Only the nearest neighbours are listed, so longer bonds may be left out. HSE06 often makes so wide a gap too narrow, by a few tenths of an eV or, in the widest, by over 2 eV, so levels may lie further from one edge or both than is given, and one just inside the true gap may be missed. The edges' error also passes into the formation energies of charged states, and of those with a shallow or localised carrier."], "on_the_method": {"known_error": "Twenty donors' levels were 0.15 eV from measured ones on average, but the seven deeper than 0.1 eV were 0.4 off and the worst 1.4; formation energies were 0.5 eV off for Schottky and Frenkel pairs, nearly all in halides, and a like calculation of neutral oxygen vacancies was 0.8 eV off."}}, "run_times": {"this_property": ["Our DFT code, r²SCAN single point (6 atoms, 128 k-points): 6 s on 4 vCPUs (AMD EPYC).", "Our DFT code, HSE06 single point with band energies (6 atoms, 135 k-points, bands at 1 k-point): 20 s on 16 vCPUs (AMD EPYC).", "Our DFT code, r²SCAN single point with band energies (6 atoms, 243 k-points, bands at 4 k-points): 9 s on 4 vCPUs (AMD EPYC).", "Our DFT code, r²SCAN DFPT Γ-point phonons, permittivity and Born charges with their ground state (6 atoms, 192 k-points, further k-points of its own for the field's response): 48 s on 4 vCPUs (Intel Xeon 6975P-C).", "pydefect, finite-size charge corrections, 9 runs: 2 to 3 s each on 4 vCPUs (AMD EPYC), summing to 22 s.", "Its runs, timed or not, include those on the perfect crystal, and any on an element, but not those behind its hull of competing phases."]}}